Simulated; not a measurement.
{"formula": "TiFeRh2", "space_group": "P4/mmm", "property": "magnetocrystalline anisotropy and orbital moments", "method": {"name": "r²SCAN with spin–orbit coupling, in the projected form, by second variation, summed by tetrahedra", "program": "dft", "known_error": "On 20 ferromagnetic metals in our tests, given their measured structures and orders, it had the measured easy direction for 16 and the anisotropy constant within a factor of two for 10, but another order can reverse its sign. r²SCAN has no unique form for spins that can tilt. On 60 random magnets with small cells, in the DFT code but with smearing, older PAW data and coarser k-meshes, the spin–orbit part in its multicollinear form, which we trust less, differed from the projected form's by a median of 21%, and had the other sign for 6. In the projected form, second variation came within 10% of self-consistent runs for 56 of the 58 of those that had both."}, "notes": ["The anisotropy is for 0 K, and includes the dipolar energy. We haven't tested the orbital moments against measurements.", "The remaining notes are on the crystal's structure and ground state.", "r²SCAN puts the magnetic metals Cr, Fe and Co too low in energy beside many of their compounds, so one that has been made can seem unstable, most of all where that element is among its competing phases.", "r²SCAN can give a metal moments that are too large, or that the real one lacks, and can choose the wrong order."], "structure": {"cell": {"a": 4.025, "c": 3.4}, "sites": [["Ti", "1a", 0, 0, 0], ["Fe", "1c", 0.5, 0.5, 0], ["Rh", "2e", 0, 0.5, 0.5]], "relaxed_in": "r²SCAN", "starting_structure": "a calculated one from the Alexandria database"}, "values": {"anisotropy_constant_MJ_per_m3": 0.43, "anisotropy_energy_meV_per_magnetic_atom": 0.15, "easy_axis": "c", "direction_is_clear_of_the_k_point_error": true, "orbital_moments_μB": {"spins along c": {"Fe": 0.055}, "spins along a": {"Fe": 0.058}}}, "ground_state": {"method": "r²SCAN", "program": "dft", "energy_above_hull_meV_per_atom": 46, "magnetic_order": "antiferromagnetic"}, "notes_on_the_results": {"notes": ["In the calculated order, spins are parallel out to 3.40 Å, and opposed in all of the Fe–Fe pairs at 4.03 Å and in all at 5.27 Å. The real crystal's pattern can be another.", "Spin–orbit coupling is added to the collinear state by second variation. In r²SCAN the spin moments within atomic spheres are Fe ±3.22 μB.", "The easy axis is c. Spins at right angles to it, along a, cost 0.148 meV per magnetic atom more, so K = 0.43 MJ/m³, to within about 0.02 from the k-points and how they are summed.", "In meV per magnetic atom, the energy along a less that along c is made of +0.103 from spin–orbit coupling in second variation with smearing, −0.004 from removing the smearing and +0.049 from the dipolar fields between the atoms (without a sample's shape). Half the change in each element's spin–orbit energy is Ti −0.016, Fe +0.008, Rh +0.104. That splits what two elements cause together equally between them, and would add up to the first part if second order were exact.", "Orbital moments are means over a site's atoms, projected on orthogonalised (Löwdin) atomic orbitals, in second variation, and positive where parallel to the atom's spin.", "The dipolar part is summed over the spin density of the run without spin–orbit coupling. It leaves out each atom's field on itself, taking an atom to be all the points that lie nearest to it. With touching spheres as the atoms, it would be +0.050 meV per magnetic atom, in place of +0.049.", "In its projected form, r²SCAN sees the spin density only along the direction that is being tested, so a tilt of the spins away from that direction has no exchange field.", "The finest k-mesh has 3,456 points. The directions' energies are summed on it by tetrahedra, which have no smearing but converge more slowly with the k-mesh. The density, the spin and orbital moments and the elements' shares have a Gaussian smearing of 0.1 eV. The PAW data and the cutoff, of 561 eV, are the defaults of the DFT code."]}, "run_times": {"this_property": ["r²SCAN single point (8 atoms, 432 k-points, spin-polarised): 33 s on 4 vCPUs (Intel Xeon).", "NumPy and SciPy, dipolar sum over the spin density: 6 s on 4 vCPUs (Intel Xeon).", "r²SCAN single point with force-theorem magnetic anisotropy, continued from the converged state (8 atoms, 432 k-points, 3,456-point k-mesh for the non-self-consistent bands, spin-polarised): 4.2 min on 4 vCPUs (Intel Xeon).", "Together these used 19 vCPU-minutes."]}}